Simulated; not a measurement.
{"formula": "TlAgCo2Br6", "space_group": "C2/c", "property": "orbital make-up of the electronic states", "method": {"name": "r²SCAN+U+rVV10 (U = 2.3 eV on Co), with Löwdin's projections of the states", "program": "our DFT code", "known_error": "In our tests on eleven compounds of Cr to Ni, VASP's U, which acts on other orbitals than our DFT code's, gave the d states 1 to 9 points more of the valence edge, in one made the lowest empty state another band's, and moved the d states' centre up by up to 0.4 eV and the anion's p down by up to 0.6 in the five where those were compared, while another choice of orbitals often changes a share by 10 to 60% of itself."}, "notes": ["Our DFT code projects the states on free atoms' orbitals, made orthogonal by Löwdin's method, and our own script averages over energy, so counts and shares are approximate.", "A shell's centre is the mean energy of the middle 80% of its filled states, over all its element's atoms, and its marks are the means around their 10% and 90% points. Its count includes its share of the bonds, so a formally empty shell has one too.", "Energies are from the valence-band top, and states are counted down to −12 eV, or −17 for Tl 6s, Tl 6p and Br 4p. A shell may have gaps between its marks, so its centre is a mean and needn't be a level. Weight in a distant band can pull a mark far out, and the centre too.", "The U lowers the filled states of the shell that it acts on and raises the empty ones, so these figures depend on its size.", "The shares of the highest filled and the lowest empty state are means over any states that are degenerate with them. Those within 0.3 eV can differ, since a flatter band nearby can outweigh that state.", "The rest of the states lies in shells that aren't named, such as most elements' outer s, or in no orbital, as between the atoms. Most metals' empty p shells aren't projected on, so their neighbours' counts and shares take in part of that weight.", "These states are calculated without spin–orbit coupling, which would split Br 4p and Tl 6p.", "The remaining notes are on the crystal's structure and ground state.", "In our tests on five chlorides and bromides, the gap in r²SCAN with a U was up to 1.5 eV too narrow.", "r²SCAN+U+rVV10 can choose the wrong magnetic order, or give one to a crystal that really has none."], "caution": "The crystal's structure or ground state is in some doubt; see the notes after the results.", "values": {"filled_shells": {"Tl 6s": {"electrons_per_atom": 2.0, "centre_eV": -3.65, "lower_mark_eV": -5.2, "upper_mark_eV": -0.6}, "Tl 6p": {"electrons_per_atom": 0.8, "centre_eV": null, "lower_mark_eV": null, "upper_mark_eV": -1.2}, "Ag 4d": {"electrons_per_atom": 9.9, "centre_eV": -1.98, "lower_mark_eV": -3.3, "upper_mark_eV": -0.5}, "Co 3d": {"electrons_per_atom": 7.3, "centre_eV": -3.93, "lower_mark_eV": -5.6, "upper_mark_eV": -1.6}, "Br 4p": {"electrons_per_atom": 5.5, "centre_eV": -2.41, "lower_mark_eV": -4.5, "upper_mark_eV": -0.8}}, "shares_within_0.3_eV_of_the_valence_band_top_percent": {"Br 4p": 58, "Ag 4d": 35, "Co 3d": 5, "the rest": 1}, "shares_within_0.3_eV_of_the_conduction_band_bottom_percent": {"Co 3d": 84, "Br 4p": 10, "Tl 6p": 1, "the rest": 5}, "shares_of_the_highest_filled_state_percent": {"Br 4p": 59, "Ag 4d": 35, "Co 3d": 5, "the rest": 1}, "shares_of_the_lowest_empty_state_percent": {"Co 3d": 81, "Br 4p": 10, "Tl 6p": 1, "the rest": 8}}, "structure": {"cell": {"a": 13.784, "b": 11.989, "c": 7.375, "beta": 107.07}, "sites": [["Tl", "4e", 0, 0.1946, 0.25], ["Ag", "4e", 0, 0.6088, 0.25], ["Co", "8f", 0.2118, 0.0918, 0.7531], ["Br", "8f", 0.1075, 0.4148, 0.1392], ["Br", "8f", 0.1327, 0.0414, -0.0011], ["Br", "8f", 0.1554, 0.2765, 0.6562]], "relaxed_in": "r²SCAN+U+rVV10 (U = 2.3 eV on Co)", "starting_structure": "a calculated one from the Alexandria database"}, "ground_state": {"method": "r²SCAN+U+rVV10", "program": "our DFT code", "energy_above_hull_meV_per_atom": 41, "magnetic_order": "antiferromagnetic"}, "notes_on_the_results": {"notes": ["Part of Tl 6p lies far down, among the s bands, which pull its lower mark down to −14.8 eV, and can pull its centre too, which comes out at −4.86 eV, so neither is given as a value.", "The remaining notes are on the crystal's structure and ground state.", "The electrons with a U may settle in several states, and this is the lowest that a search found in this cell."]}, "run_times": {"this_property": ["Our DFT code, r²SCAN+U+rVV10 single point with density of states (20 atoms, 36 k-points, 392-point k-mesh for the density of states, spin-polarised): 7.2 min on 16 vCPUs (Intel Xeon)."]}}